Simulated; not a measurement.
{"formula": "Cs5Nb2S4Cl9", "space_group": "Immm", "property": "electric field gradients and quadrupole couplings", "method": {"name": "r²SCAN+rVV10", "program": "dft", "known_error": "In our tests on 74 crystals, 83 quadrupole couplings of various elements lay typically 10% from the measured ones, and within 25% four times in five, though small ones can be far off."}, "notes": ["The gradients are for atoms at rest. Vzz is the tensor's principal value of largest size. A coupling is the size of eQVzz/h, for the isotope's tabulated quadrupole moment Q (Stone, IAEA, INDC(NDS)-0833, 2021). A site's number counts its element's sites in the structure's order.", "The remaining notes are on the crystal's structure and ground state.", "The gap in r²SCAN+rVV10 is typically 20 to 30% too narrow, by our tests."], "values": {"sites": {"Cs1": {"Vzz_1e21_V_per_m2": -6.07, "asymmetry": 0.15, "isotope": "133Cs", "quadrupole_coupling_size_MHz": 0.504, "highest_NQR_line_MHz": 0.108}, "Cs2": {"Vzz_1e21_V_per_m2": -2.69, "asymmetry": 0.1, "isotope": "133Cs", "quadrupole_coupling_size_MHz": 0.223, "highest_NQR_line_MHz": 0.048}, "Nb": {"Vzz_1e21_V_per_m2": 10.1, "asymmetry": 0.27, "isotope": "93Nb", "quadrupole_coupling_size_MHz": 78.2, "highest_NQR_line_MHz": 13.0}, "S": {"Vzz_1e21_V_per_m2": 18.9, "asymmetry": 0.22, "isotope": "33S", "quadrupole_coupling_size_MHz": 31.7, "highest_NQR_line_MHz": 16.0}, "Cl1": {"Vzz_1e21_V_per_m2": 0.45, "asymmetry": 0.71, "Vzz_axis": "along a (towards a neighbouring Cs)", "isotope": "35Cl", "quadrupole_coupling_size_MHz": 0.888, "highest_NQR_line_MHz": 0.479}, "Cl2": {"Vzz_1e21_V_per_m2": 12.4, "asymmetry": 0.02, "Vzz_axis": "towards a neighbouring Nb", "isotope": "35Cl", "quadrupole_coupling_size_MHz": 24.6, "highest_NQR_line_MHz": 12.3}, "Cl3": {"Vzz_1e21_V_per_m2": 10.4, "asymmetry": 0.09, "Vzz_axis": "towards a neighbouring Nb", "isotope": "35Cl", "quadrupole_coupling_size_MHz": 20.5, "highest_NQR_line_MHz": 10.3}}}, "structure": {"cell": {"a": 7.167, "b": 10.336, "c": 16.25}, "sites": [["Cs", "2a", 0, 0, 0], ["Cs", "8l", 0, 0.2798, 0.3369], ["Nb", "4j", 0.5, 0, 0.4106], ["S", "8n", 0.2475, 0.4029, 0], ["Cl", "2b", 0, 0.5, 0.5], ["Cl", "8l", 0, 0.254, 0.1295], ["Cl", "8m", 0.2596, 0, 0.2962]], "relaxed_in": "r²SCAN+rVV10", "starting_structure": "a calculated one from the Materials Project"}, "ground_state": {"method": "r²SCAN+rVV10", "program": "dft", "energy_above_hull_meV_per_atom": 0, "magnetic_order": "none"}, "notes_on_the_results": {"notes": ["By Löwdin's projections, Cl1's p orbital along the axis of Vzz holds 1.84 electrons, and the two across it 1.84 each on average; Cl2's p orbital along the axis of Vzz holds 1.69 electrons, and the two across it 1.87 each on average; Cl3's p orbital along the axis of Vzz holds 1.71 electrons, and the two across it 1.86 each on average. These counts move charge from anions to cations, so they compare only between sites with like neighbours, and to about 0.03 electron. In our tests an imbalance of under 0.2 electron followed the gradient poorly."]}, "run_times": {"this_property": ["r²SCAN+rVV10 single point with electric field gradients (20 atoms, 72 k-points): 17 s on 16 vCPUs (AMD EPYC).", "r²SCAN+rVV10 single point (20 atoms, 72 k-points): 17 s on 16 vCPUs (AMD EPYC).", "Together these used 9.1 vCPU-minutes."]}}